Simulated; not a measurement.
{"formula": "BiRhS2", "space_group": "P3m1", "property": "plasma frequency and Fermi velocity", "method": {"name": "r²SCAN+rVV10", "program": "The DFT code and BoltzTraP2 26.3.1", "known_error": "In our tests on 28 metals, its plasma frequencies missed the measured ones by 13% in the median and were mostly too high, most of all in the magnets Fe and FeSn, at 1.7 and 2.6 times the measured."}, "notes": ["BoltzTraP2 interpolated the bands from 654 irreducible k-points. The sums over the Fermi surface are at 300 K, without spin–orbit coupling. The plasma frequency is Drude's, unscreened. All electrons are taken to have one mean free path λ, which isn't calculated. Correlations that make electrons heavier are left out."], "structure": {"cell": {"a": 3.509, "c": 7.839}, "sites": [["Bi", "1a", 0, 0, 0], ["Rh", "1b", "1/3", "2/3", 0.4896], ["S", "1a", 0, 0, 0.3393], ["S", "1c", "2/3", "1/3", 0.65]], "relaxed_in": "r²SCAN+rVV10", "starting_structure": "a calculated one from the Alexandria database"}, "values": {"plasma_frequency_eV": 4.44, "rms_fermi_velocity_1e5_m_per_s": 9.77, "resistivity_times_mean_free_path_1e-16_ohm_m2": 24.9, "lowest_plasma_frequency_eV": 1.26, "highest_plasma_frequency_eV": 5.36, "resistivity_times_mean_free_path_along_best_axis_1e-16_ohm_m2": 17.2, "resistivity_times_mean_free_path_along_worst_axis_1e-16_ohm_m2": 248}, "ground_state": {"method": "r²SCAN+rVV10", "program": "dft", "energy_above_hull_meV_per_atom": 83, "magnetic_order": "none"}, "notes_on_the_results": {"notes": ["The plasma frequency is 5.36 eV in the ab plane and 1.26 along c, with a root mean square of 4.44. On their own k-mesh, these sums have 0.17 states per eV and atom at the Fermi level.", "The resistivity times λ is 17.2 × 10⁻¹⁶ Ω m² in the ab plane and 248 along c, with a harmonic mean of 24.9."]}, "run_times": {"this_property": ["r²SCAN+rVV10 single point with band energies, 4 runs (4 atoms, 605 k-points): from 14 s (bands at 96 k-points) to 19 s (bands at 320 k-points) on 4 vCPUs (Intel Xeon), summing to 63 s.", "r²SCAN+rVV10 single point with band energies (4 atoms, 605 k-points, bands at 654 k-points): 10 s on 16 vCPUs (Intel Xeon).", "BoltzTraP2, band interpolation and Boltzmann transport, 3 runs (4 atoms, 3 bands): from 6 s (96 irreducible k-points) to 9 s (303 irreducible k-points) on 4 vCPUs (Intel Xeon), summing to 22 s.", "Together these used 8.3 vCPU-minutes."]}}